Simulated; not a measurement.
{"formula": "Mg2In3CrS8", "space_group": "R-3m", "property": "dielectric response", "method": {"name": "r²SCAN finite displacements for the vibrations and the Born charges, by forces and Berry phases, and HSE06 perturbation theory for the electronic permittivity, at 0 K, in its magnetic order", "program": "dft", "known_error": "In our tests of this method on magnetic insulators in which HSE06 gave a value, most of them with a U, the electronic permittivity was typically 5% from the measured one (12 crystals, whose mean errors reached 10%), and the static one typically 7% (15, many measured at room temperature, whose mean errors reached 21%)."}, "notes": ["The indices and the reflectance, at normal incidence, hold well below the gap and above the vibrations, and the polarisability is by Clausius and Mossotti's relation. A single permittivity is a mean over directions, and the single index and the reflectance follow from the mean electronic permittivity. The principal indices are listed lowest first, and the birefringence is their spread.", "Tensors have x along a and y in the plane of a and b, and a Born tensor is that of the atom at its site's listed position, with a row for each direction of the field. An element's sites are numbered in the structure's order.", "The listed frequencies are harmonic, at Γ and transverse, with each degenerate set given once. Stability away from Γ wasn't calculated.", "The remaining notes are on the crystal's structure and ground state.", "r²SCAN can choose the wrong magnetic order, or give one to a crystal that really has none."], "caution": "Some of these results are doubtful; see the notes after them.", "structure": {"cell": {"a": 7.549, "c": 18.365}, "sites": [["Mg", "6c", 0, 0, 0.3749], ["In", "9d", 0.5, 0, 0.5], ["Cr", "3a", 0, 0, 0], ["S", "6c", 0, 0, 0.2427], ["S", "18h", 0.1518, 0.8482, 0.08]], "relaxed_in": "r²SCAN", "starting_structure": "a calculated one from the Materials Project"}, "values": {"static_permittivity": 10.8, "electronic_permittivity": 5.75, "ionic_permittivity": 5.05, "refractive_index": 2.4, "principal_refractive_indices": [2.374, 2.374, 2.448], "birefringence": 0.074, "reflectance_below_the_gap": 0.169, "electronic_polarisability_Å3_per_formula_unit": 44.2, "static_permittivity_tensor": [[10.9, 0, 0], [0, 10.9, 0], [0, 0, 10.7]], "electronic_permittivity_tensor": [[5.63, 0, 0], [0, 5.63, 0], [0, 0, 5.99]], "born_charges_e": [{"site": "Mg", "mean": 2.34, "tensor": [[2.46, 0, 0], [0, 2.46, 0], [0, 0, 2.09]]}, {"site": "In", "mean": 3.3, "tensor": [[2.24, 0, 0], [0, 4.33, -0.72], [0, -0.77, 3.32]]}, {"site": "Cr", "mean": 2.06, "tensor": [[1.67, 0, 0], [0, 1.67, 0], [0, 0, 2.83]]}, {"site": "S1", "mean": -2.2, "tensor": [[-2.04, 0, 0], [0, -2.04, 0], [0, 0, -2.52]]}, {"site": "S2", "mean": -2.04, "tensor": [[-2.19, 0.22, -0.1], [0.22, -1.94, 0.06], [-0.12, 0.07, -1.99]]}], "infrared_active_frequencies_cm-1": [68, 98, 117, 125, 200, 228, 239, 241, 275, 281, 288, 329, 331, 365], "permittivity_that_each_adds": [0.01, 0.0, 0.55, 0.06, 0.68, 1.05, 1.05, 0.13, 0.0, 0.06, 0.35, 0.2, 0.77, 0.15], "other_optical_frequencies_cm-1": [56, 172, 178, 185, 187, 205, 232, 273, 277, 333, 334, 368], "highest_polar_longitudinal_frequency_cm-1": 396}, "ground_state": {"method": "r²SCAN", "program": "dft", "energy_above_hull_meV_per_atom": 18, "magnetic_order": "antiferromagnetic"}, "notes_on_the_results": {"notes": ["Those differ slightly, which adds to the error of any difference between the runs, and can by itself fail a check.", "Perturbation theory here doesn't take r²SCAN with spin, so the electronic permittivity is HSE06's, on the same structure. The field's k-mesh was a little too coarse. So HSE06's response is corrected by half of the change that PBEsol+U shows from that mesh to a converged one, since HSE06's electronic permittivity changed by about that share in our tests. Uncorrected, the mean electronic permittivity is 5.72.", "Of the 5.05 that the ions add to the mean permittivity, 1.05 comes from the vibration at 239 cm⁻¹ (kinetic energy 56% S, 22% In and 22% Mg), 1.05 from that at 228 cm⁻¹ (80% S and 20% In) and 0.77 from that at 331 cm⁻¹ (65% S and 26% Mg). The lowest vibration that adds 0.1 or more is at 117 cm⁻¹ (44% In, 30% Cr and 21% S), and adds 0.55. The polar vibrations' mean frequency, weighted by what each adds and taken over inverse squares, is 208 cm⁻¹.", "The lowest optical vibration's kinetic energy is 89% In and 11% S, and the highest one's 85% S and 15% Mg.", "The structure's symmetry forbids piezoelectricity.", "For comparison, the crystal was relaxed again and calculated wholly in PBEsol, with a U of 2.8 eV on Cr. Its volume there is 1.2% smaller. Its gap on the k-mesh is then 1.40 eV. That gives a mean electronic permittivity of 6.77 and a static one of 11.7, with the lowest vibration at 51 cm⁻¹. That relaxation, and any run in PBEsol with phonons or Berry phases, count in this record's times, but not in its values.", "The remaining notes are on the crystal's structure and ground state.", "Without a U, the gap in r²SCAN of a compound with moments on an open d shell can be several times too narrow."]}, "run_times": {"this_property": ["r²SCAN finite-difference Γ-point phonons with their ground state (28 atoms, 36 k-points, spin-polarised): 14 min on 16 vCPUs (Intel Xeon).", "r²SCAN single point with Berry-phase polarisation, 12 runs (28 atoms, 4×4×4 k-mesh, spin-polarised): 33 to 76 s each on 16 vCPUs, summing to 11 min.", "HSE06 single point (28 atoms, 16 k-points, spin-polarised): 50 s on 16 vCPUs (AMD EPYC).", "HSE06 DFPT permittivity and Born charges with their ground state (28 atoms, 16 k-points, spin-polarised): 47 min on 32 vCPUs (Intel Xeon).", "PBEsol+U single point, 2 runs (28 atoms, spin-polarised): 13 s (25 k-points) and 18 s (64 k-points) on 4 vCPUs (AMD EPYC 9R45).", "PBEsol+U single point (28 atoms, 64 k-points, spin-polarised): 11 s on 16 vCPUs (Intel Xeon).", "PBEsol+U single point with band energies, 2 runs (28 atoms, 64 k-points, spin-polarised): 14 s (bands at 24 k-points) and 17 s (bands at 26 k-points) on 16 vCPUs (AMD EPYC).", "PBEsol+U single point with band energies, 2 runs (28 atoms, 64 k-points, spin-polarised): 35 s (bands at 26 k-points) and 56 s (bands at 24 k-points) on 4 vCPUs.", "PBEsol+U DFPT permittivity and Born charges with their ground state (28 atoms, 16 k-points, spin-polarised): 2.8 min on 16 vCPUs (Intel Xeon).", "PBEsol+U DFPT permittivity and Born charges with their ground state (28 atoms, 32 k-points, further k-points of its own for the field's response, spin-polarised): 55 s on 16 vCPUs (AMD EPYC).", "PBEsol+U relaxation (28 atoms, 25 k-points, spin-polarised, 5 steps): 18 s on 4 vCPUs (Intel Xeon 6975P-C).", "PBEsol+U DFPT Γ-point phonons, permittivity and Born charges with their ground state (28 atoms, 49 k-points, further k-points of its own for the field's response, spin-polarised): 5.0 min on 16 vCPUs (Intel Xeon).", "Together these used 34 vCPU-hours."]}}